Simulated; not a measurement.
{"formula": "BaV3O8", "space_group": "P2_1/m", "property": "vacancy", "of": {"defect": "O vacancy", "site": ["O", "2e", 0.1687, 0.25, 0.0698], "charge": 0}, "method": {"name": "r²SCAN+U (U = 1 eV on V) supercell, relaxed in a fixed cell", "program": "dft"}, "notes": ["It is in an antiferromagnetic supercell of 96 atoms that repeats every 9.9 Å.", "With a U, the energy of elemental O has a shift that is fitted to measured formation enthalpies.", "In the compound the chemical potential of O is at most its element's, and wherever it is lower, the vacancy costs less by as much.", "Only the neutral defect was calculated, though in a crystal with a gap a charged one may cost less.", "An element's sites are numbered in the order in which the structure lists them.", "The remaining notes are on the crystal's structure and ground state.", "r²SCAN+U can choose the wrong magnetic order, or give one to a crystal that really has none.", "A U can give moments to a compound with one d electron that really has none, as it does the metal SrVO₃, and VO₂, whose ions really pair."], "structure": {"cell": {"a": 7.436, "b": 5.542, "c": 8.218, "beta": 107.18}, "sites": [["Ba", "2e", 0.2142, 0.25, 0.4021], ["V", "2e", 0.0716, 0.25, 0.8645], ["V", "2e", 0.5844, 0.25, 0.8175], ["V", "2e", 0.7054, 0.25, 0.2807], ["O", "2e", 0.1687, 0.25, 0.0698], ["O", "2e", 0.5669, 0.25, 0.0114], ["O", "2e", 0.8191, 0.25, 0.813], ["O", "2e", 0.827, 0.25, 0.4833], ["O", "4f", 0.1335, 0.5021, 0.7742], ["O", "4f", 0.4766, 0.003, 0.6995]], "relaxed_in": "r²SCAN+U (U = 1 eV on V)", "starting_structure": "a calculated one from the Materials Project"}, "values": {"formation_energy_with_its_atom_put_in_its_element_eV": 2.92, "element_as": "O₂'s fitted energy", "change_of_net_moment_muB": 2.0}, "ground_state": {"method": "r²SCAN+U", "program": "dft", "energy_above_hull_meV_per_atom": 0, "magnetic_order": "antiferromagnetic"}, "notes_on_the_results": {"notes": ["Of the sites that DFT relaxed, the cheapest is O1.", "Relaxing moves the nearest atom, V, by 1.04 Å outwards. The distances that shorten by 0.4 Å or more, to under 3.6 Å, are 1 O–V from 3.12 to 1.70 Å and 2 O–O from 3.58 to 3.15 Å.", "The crystal's gap in r²SCAN+U is 1.73 eV, and the vacancy leaves 3.0 electrons in it, about 1.0 eV above the valence band.", "Taken as a simple anion's, the vacancy frees two electrons. A U can hold them on single atoms, so relaxations were started with them on chosen atoms, and with none chosen. In the lowest, they go mainly to 1 V at 6.4 Å from the empty site. The moment within that atom's sphere is 1.8 μB, against 0.7 in the crystal. Of the four starts, three ended in that state. The start on 1 V at 1.6 Å ended with them on 1 V at 1.6 Å and 1 V at 6.4 Å, 0.31 eV higher. Other placements may be lower.", "A learned potential (PET-OMat) gave DFT its first guesses, and found no other low minimum by pushing the atoms around this vacancy. Also relaxed: O4, 0.19 eV higher (its largest move is O's 0.36 Å and its highest filled level lies about 0.9 eV above the valence band); O6, 0.56 eV higher (its largest move is O's 1.63 Å, its shortest new contact is O–V at 2.09 Å and its highest filled level lies about 0.8 eV above the valence band). O5 doesn't count, since on relaxing a neighbour moves into the vacancy. Further sites were relaxed only with that potential, which puts O3 and O2 higher, though it can misrank them."]}, "run_times": {"this_property": ["The learned potential PET-OMat, relaxations of a supercell with a vacancy (95 atoms, 6 defect positions): 8.1 min on 16 vCPUs (AMD EPYC).", "r²SCAN+U relaxation in a fixed cell, 17 runs (4 k-points, spin-polarised): from 69 s (95 atoms, 7 steps) to 4.5 min (95 atoms, 12 steps) on 16 vCPUs (AMD EPYC), summing to 45 min.", "r²SCAN+U single point, 3 runs (spin-polarised): from 14 s (48 atoms, 8 k-points) to 2.0 min (95 atoms, 16 k-points) on 16 vCPUs (AMD EPYC), summing to 2.7 min.", "Together these used 15 vCPU-hours.", "Its runs, timed or not, include those on the perfect crystal, but not any shared ones behind its element's energy."]}}